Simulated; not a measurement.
{"formula": "Y2FeNiSi4", "space_group": "Amm2", "property": "Bader charges", "method": {"name": "r²SCAN, with Bader's analysis of the density", "program": "our DFT code", "known_error": "In our tests on over 100 crystals, our DFT code's and VASP's mean charges of an element differed by 0.01 e in the median, and by about 0.3 e at most, in perchlorates, where our DFT code's match a calculation with all the electrons."}, "notes": ["Sites are numbered by element in the order of the structure's list, and are given only where an element's atoms differ by 0.05 e or more.", "A Bader charge is not an oxidation state: in a salt it's usually smaller, and in an alloy it also counts how the atoms share the space.", "Our own script averages the atoms' charges, and gives any maximum of the density on a bond between two like atoms of a non-metal or metalloid to those atoms.", "Electrons between the atoms, as in an electride, count as an atom's unless the density has a maximum there.", "The remaining notes are on the crystal's structure and ground state.", "r²SCAN puts the magnetic metals Cr, Fe and Co too low in energy beside many of their compounds, so one that has been made can seem unstable, most of all where that element is among its competing phases.", "r²SCAN can give a metal moments that are too large, or that the real one lacks, and can choose the wrong order."], "structure": {"cell": {"a": 3.966, "b": 4.044, "c": 16.376}, "sites": [["Y", "2a", 0, 0, 0], ["Y", "2b", 0.5, 0, 0.2104], ["Fe", "2a", 0, 0, 0.7876], ["Ni", "2b", 0.5, 0, 0.4293], ["Si", "2a", 0, 0, 0.3569], ["Si", "2a", 0, 0, 0.6485], ["Si", "2b", 0.5, 0, 0.5655], ["Si", "2b", 0.5, 0, 0.858]], "relaxed_in": "r²SCAN", "starting_structure": "a calculated one from the Open Quantum Materials Database"}, "values": {"mean_charges_e": {"Y": 1.69, "Fe": -0.69, "Ni": -0.97, "Si": -0.43}, "charges_of_unlike_sites_e": {"Si1": -0.04, "Si2": -0.87, "Si3": -0.78, "Si4": -0.04}, "mean_basin_volumes_Å3": {"Y": 14.8, "Fe": 14.7, "Ni": 15.1, "Si": 18.0}}, "ground_state": {"method": "r²SCAN", "program": "our DFT code", "energy_above_hull_meV_per_atom": 51, "magnetic_order": "antiferromagnetic"}, "run_times": {"this_property": ["Our DFT code, r²SCAN single point with Bader charges (16 atoms, 384 k-points, spin-polarised): 53 s on 16 vCPUs (AMD EPYC)."]}}